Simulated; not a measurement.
{"formula": "La2O2Se", "space_group": "I4/mmm", "property": "Bader charges", "method": {"name": "r²SCAN, with Bader's analysis of the density", "program": "our DFT code", "known_error": "In our tests on over 100 crystals, our DFT code's and VASP's mean charges of an element differed by 0.01 e in the median, and by about 0.3 e at most, in perchlorates, where our DFT code's match a calculation with all the electrons."}, "notes": ["A Bader charge is not an oxidation state: in a salt it's usually smaller, and in an alloy it also counts how the atoms share the space.", "Our own script averages the atoms' charges, and gives any maximum of the density on a bond between two like atoms of a non-metal or metalloid to those atoms.", "The remaining notes are on the crystal's structure and ground state.", "The gap in r²SCAN is typically 20 to 30% too narrow, by our tests."], "structure": {"cell": {"a": 4.024, "c": 12.777}, "sites": [["La", "4e", 0, 0, 0.3473], ["O", "4d", 0, 0.5, 0.25], ["Se", "2a", 0, 0, 0]], "relaxed_in": "r²SCAN", "starting_structure": "a calculated one from the Alexandria database"}, "values": {"mean_charges_e": {"La": 2.04, "O": -1.34, "Se": -1.39}, "mean_basin_volumes_Å3": {"La": 20.1, "O": 13.4, "Se": 36.5}}, "ground_state": {"method": "r²SCAN", "program": "our DFT code", "energy_above_hull_meV_per_atom": 0, "magnetic_order": "none"}, "run_times": {"this_property": ["Our DFT code, r²SCAN single point with Bader charges (5 atoms, 400 k-points): 7 s on 4 vCPUs (AMD EPYC)."]}}